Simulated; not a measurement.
{"fragment": "CH3CCH", "formula": "C3H4", "face": "β-Mo₂N(001)", "about": "Part of a network of reactions for the thermal atomic layer deposition of Mo2N on itself. The slab was cut from the crystal at rev-vdW-DF2's lattice (a = 4.244, c = 7.987 Å), and is 10.3 Å thick, with its lowest 67% of atoms held and Mo and N outermost. In rev-vdW-DF2 it had the lowest surface energy of 12 endings with the film's own formula, of 8 low-index faces that aren't polar, each in its smallest cell. In rev-vdW-DF2's tests of this slab with Cl, CO and an adatom, a finer k-mesh than the energies' moved an energy of adsorption by up to 0.03 eV (1.3%), a wider cell (where the site was the same) by 0.01 eV (0.4%), and more held layers by 0.01 eV (0.6%), where the percentages are of those energies' mean size. In rev-vdW-DF2 3.5% of the bulk crystal's phonon modes are imaginary, down to 125i cm⁻¹, so it may distort, though this slab didn't. By that functional's static energies this ending would take up more N wherever the film is stable, so a lone fragment here binds to a face that would probably be partly covered. Vibrations are taken on a rigid slab, so by the reduced mass the stretch of a bond to one of its N, other than H's, can be a quarter or more too low. The film is taken to be this form of the crystal, though it may grow in another, or be amorphous.", "method": "Plane-wave PAW DFT. rev-vdW-DF2 made the structures and vibrations, from starts that learned potentials proposed, and r²SCAN+rVV10, optB88-vdW and RPBE are single points on those structures. optB88-vdW is close kin to rev-vdW-DF2, so their agreement shows little, and RPBE has no dispersion, so it binds large fragments too weakly. A star marks what is adsorbed. Each fragment is alone in its cell on a clean face, where a film that grows is crowded and rough. Energies are electronic, with no zero-point energy unless they say so. The slab is Mo72N36, with its lowest 72 atoms held, in a cell of 1.08 nm² by 27.5 Å, with a dipole correction. Its k-mesh is 2×2 shifted for structures and 3×3 shifted for energies, which are extrapolated from a Gaussian smearing of 0.2 eV. Each energy had a search for lower electronic states. rev-vdW-DF2's also tested for a magnet, and the other methods have spin only where it found one. Free molecules and solids were relaxed in rev-vdW-DF2 too, in cells and meshes of their own, and each method has one cutoff for them and the slab. Atoms count as bonded within 1.22 times the sum of their covalent radii plus 0.1 Å, and hollows of different stacking aren't told apart. Wavenumbers are with the slab held still, so by the reduced mass the stretch of a bond to one of its atoms is too low, by up to about half where that atom is much the lighter.", "search": "The learned potential PET-MAD relaxed 112 starts, which were made by docking it at random sites. It then tried 64 changes to the lowest. Another learned potential relaxed 144 more starts. DFT relaxed 3 of the proposed structures.", "known_errors": ["Against 9 binding energies of H, O and small molecules on Ru, Rh and Ir, derived from measurements, the mean absolute error was 0.33 eV (29% of the mean size) in rev-vdW-DF2, 0.49 (43%) in r²SCAN+rVV10, 0.33 (29%) in optB88-vdW and 0.29 (25%) in RPBE. In rev-vdW-DF2, all of them were too strong. RPBE's error is mostly that of NH₃ and two alkanes, which it binds too weakly or not at all. In rev-vdW-DF2, 7 differences between them of over 0.2 eV (0.61 on average) were 25% off, and 100% had the right sign. So rev-vdW-DF2 missed our pass mark (0.2 eV and 25%, with differences under 50% off and 85% right in sign). Trends between faces are barely tested. No measured case had a halogen, a precursor or a large ligand, or was on Mo or a compound.", "A random 75 early fragments were searched again, about three times as hard and from another seed. In rev-vdW-DF2 that found a state over 0.1 eV lower (3% of a mean formation energy) in 6 of them, by at most 0.8 eV. The larger ones among them had had about 50 to 65 starts on PET-MAD, where later ones have 112."], "adsorption_energy_eV": {"reaction": "CH3CCH(g) → CH3CCH*", "rev-vdW-DF2": -2.8, "r²SCAN+rVV10": -3.0, "optB88-vdW": -2.68, "RPBE": -1.62, "range": "1.38 eV, 55% of their mean size (0.32 eV without RPBE)", "signs": "agree"}, "formation_energy_eV": {"reaction": "3 CH4(g) → CH3CCH* + 4 H2(g)", "rev-vdW-DF2": 2.03, "r²SCAN+rVV10": 2.3, "optB88-vdW": 2.09, "RPBE": 3.35, "range": "1.32 eV, 54% of their mean size (0.27 eV without RPBE)", "signs": "agree"}, "desorption": {"about": "Whole, by detailed balance with an ideal gas, assuming that every collision sticks with no barrier, on 15 sites a nm². It may react sooner. The adsorbate's atoms vibrate harmonically on a rigid slab, with imaginary modes and those under 50 cm⁻¹ raised to that, which understates the entropy of what is loosely bound.", "°C": [200, 300, 400], "rev-vdW-DF2_zero_point_change_on_adsorbing_eV": 0.0, "free_energy_of_adsorption_at_10_Pa_eV": {"rev-vdW-DF2": [-1.5, -1.22, -0.94], "r²SCAN+rVV10": [-1.7, -1.42, -1.15], "optB88-vdW": [-1.38, -1.1, -0.82], "RPBE": [-0.32, -0.04, 0.24]}, "log10_rate_constant_per_s": {"rev-vdW-DF2": [-11.8, -6.6, -3.0], "r²SCAN+rVV10": [-14.0, -8.4, -4.6], "optB88-vdW": [-10.6, -5.6, -2.1], "RPBE": [0.7, 3.7, 5.8], "range": [14.7, 12.1, 10.4], "range_without_RPBE": [3.4, 2.8, 2.5]}}, "in_rev-vdW-DF2": {"bonded": "C to 2 Mo (×2); C to 1 Mo; H to 1 Mo", "bonds_to_the_slab_Å": {"C1–Mo(s)": [2.1, 2.26], "C3–Mo(s)": [2.15, 2.32], "C4–Mo(s)": [2.54], "H7–Mo(s)": [2.02]}, "own_bonds_Å": {"C1–H2": 1.11, "C1–C3": 1.42, "C3–C4": 1.5, "C4–H5": 1.1, "C4–H6": 1.1, "C4–H7": 1.17}, "bader_charge_e": -0.97, "bader_charges_e": {"C1": -0.52, "H2": 0.02, "C3": -0.43, "C4": -0.05, "H5": 0.03, "H6": 0.04, "H7": -0.06}, "work_function_eV": {"clean": 4.15, "with_it": 3.94}, "d_band_centre_of_the_bonded_atoms_when_clean_eV": -0.3, "largest_move_of_a_slab_atom_Å": 0.14, "wavenumbers_cm-1": "169 207 278 307 340 370 425 499 589 888 964 993 1083 1234 1308 1385 1509 2226 2867 2942 3016", "poses_and_their_eV_above_it_on_the_structures_mesh": [["C to 2 Mo (×2); C to 1 Mo; H to 1 Mo", 0.0], ["C to 3 Mo (×2)", 0.11], ["C to 2 Mo (×2)", 0.17]], "structure_Å": "C1 0.00 0.00 1.25; H2 -0.62 0.35 2.10; C3 1.42 0.09 1.26; C4 2.16 0.99 2.20; H5 1.49 1.47 2.94; H6 3.01 0.50 2.69; H7 2.69 1.91 1.71; Mo(s) -0.68 -1.26 -0.29; Mo(s) -0.62 1.60 -0.22; Mo(s) 2.30 1.62 -0.25; Mo(s) 2.24 -1.26 -0.20"}, "run_times": ["a search for a fragment's poses with the learned potential PET-MAD (115 atoms): 1,371 s on 16 vCPUs (Intel Xeon).", "relaxations with a learned potential, and not DFT (115 atoms): 25 s on one shared H100.", "rev-vdW-DF2 relaxation of a slab, 4 runs (108 to 115 atoms): 56 to 269 s each on 16 vCPUs (AMD EPYC, Intel Xeon).", "rev-vdW-DF2 single point on a slab, with a search for lower electronic states, 3 runs (108 to 115 atoms): 31 to 1,487 s each on 16 vCPUs (AMD EPYC, Intel Xeon).", "r²SCAN+rVV10 single point on a slab, with a search for lower electronic states, 2 runs (108 to 115 atoms): 227 to 301 s each on 16 vCPUs (AMD EPYC).", "optB88-vdW single point on a slab, with a search for lower electronic states, 2 runs (108 to 115 atoms): 95 to 175 s each on 16 vCPUs (AMD EPYC, Intel Xeon).", "RPBE single point on a slab, with a search for lower electronic states, 2 runs (108 to 115 atoms): 89 to 122 s each on 16 vCPUs (AMD EPYC, Intel Xeon).", "rev-vdW-DF2 force constants of an adsorbate by finite differences in the DFT code, 2 runs (115 atoms): 710 to 762 s each on 16 vCPUs (AMD EPYC, Intel Xeon)."]}